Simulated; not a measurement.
{"formula": "HoAl3(BO3)4", "space_group": "R32", "property": "Seebeck coefficient against doping and temperature", "of": {"carriers": "holes"}, "method": {"name": "Boltzmann equation at a constant relaxation time, on HSE06's bands without spin–orbit coupling, as our own script fitted them to its levels and r²SCAN's", "program": "Our DFT code and BoltzTraP2 26.3.1", "known_error": "In our only tests with gaps over 1 eV in r²SCAN, on three oxides and TiCoSb, whose gaps reach 2.2 eV, it fell short of all 14 measured coefficients, typically by a third. Those tests were with spin–orbit coupling."}, "notes": ["BoltzTraP2 interpolated the bands from 91 k-points that symmetry leaves distinct, and misses further points near the edges by about 1 meV.", "Each mass is that of one parabolic band with as many holes and the same conductivity or Seebeck coefficient.", "The values without an axis are for grains of all orientations side by side.", "While one sign of carrier conducts, the coefficient depends on how the relaxation time changes with energy, and not on its length. The second set of values has scattering in proportion to the density of states, which in doped crystals missed measurements by more, nearly always falling short, and sometimes had the wrong sign.", "Doping only moves the Fermi level in the static crystal's bands, which is crude at 10²¹ per cm³. Phonon drag and polarons are left out, and whether the crystal can be so doped or so heated isn't calculated.", "The remaining notes are on the crystal's structure and ground state.", "Ho is calculated as trivalent, with its 4f electrons held in the core, so their moment and levels are left out. Its PAW file is pslibrary's, regenerated with an added f projector that was set by agreement with VASP.", "The gap in r²SCAN is usually too narrow, but the 4f levels that are left out, above all Pr's and Tb's, can really lie inside a wide gap, and make the real one narrower still."], "caution": "Some of these results are doubtful; see the notes after them.", "values": {"net_doping_per_cm3": [1e+18, 1e+19, 1e+20, 1e+21], "seebeck_coefficient_microvolt_per_K": {"300 K": [830, 632, 434, 235], "600 K": [926, 728, 530, 335], "900 K": [968, 769, 571, 373]}, "seebeck_coefficient_with_scattering_by_density_of_states_microvolt_per_K": {"300 K": [975, 777, 579, 387], "600 K": [975, 776, 578, 375], "900 K": [955, 756, 558, 355]}, "seebeck_coefficient_by_axis_microvolt_per_K": {"a": {"300 K": [832, 634, 435, 237], "600 K": [926, 728, 530, 334], "900 K": [962, 763, 565, 366]}, "c": {"300 K": [822, 624, 426, 225], "600 K": [929, 733, 535, 341], "900 K": [1006, 809, 611, 414]}}, "conductivity_over_relaxation_time_1e18_per_ohm_m_s": {"300 K": [0.0007, 0.007, 0.069, 0.64], "600 K": [0.00063, 0.0063, 0.063, 0.63], "900 K": [0.00081, 0.0081, 0.081, 0.82]}, "conductivity_over_relaxation_time_by_axis_1e18_per_ohm_m_s": {"a": {"300 K": [0.00091, 0.0091, 0.09, 0.84], "600 K": [0.00083, 0.0083, 0.083, 0.83], "900 K": [0.001, 0.01, 0.1, 1.1]}, "c": {"300 K": [0.00027, 0.0027, 0.027, 0.25], "600 K": [0.00023, 0.0023, 0.023, 0.22], "900 K": [0.00032, 0.0032, 0.032, 0.33]}}, "fermi_level_below_the_valence_band_top_eV": {"300 K": [-0.21, -0.15, -0.09, -0.03], "600 K": [-0.45, -0.33, -0.21, -0.09], "900 K": [-0.7, -0.52, -0.34, -0.15]}, "conductivity_mass_in_electron_masses": {"300 K": [40, 40, 41, 44], "600 K": [45, 45, 45, 45], "900 K": [35, 35, 35, 34]}, "seebeck_mass_in_electron_masses": {"300 K": [14, 14, 14, 13], "600 K": [14, 14, 14, 14], "900 K": [13, 13, 13, 13]}, "highest_power_factor_over_relaxation_time_1e10_W_per_m_K2_s": {"300 K": 3.6, "600 K": 7.0, "900 K": 11}, "doping_at_that_power_factor_per_cm3": {"300 K": 1e+21, "600 K": 1e+21, "900 K": 1e+21}, "seebeck_coefficient_at_that_power_factor_microvolt_per_K": {"300 K": 235, "600 K": 335, "900 K": 373}, "gap_of_these_bands_eV": 7.53}, "structure": {"cell": {"a": 9.276, "c": 7.208}, "sites": [["Ho", "3a", 0, 0, 0], ["Al", "9d", 0.5556, 0, 0], ["B", "3b", 0, 0, 0.5], ["B", "9e", 0.4433, 0, 0.5], ["O", "9e", 0.5916, 0, 0.5], ["O", "9e", 0.8512, 0, 0.5], ["O", "18f", 0.033, 0.2164, 0.1872]], "relaxed_in": "r²SCAN", "starting_structure": "a measured one from the Crystallography Open Database"}, "ground_state": {"method": "r²SCAN", "program": "our DFT code", "energy_above_hull_meV_per_atom": 0, "magnetic_order_without_4f_moments": "none"}, "notes_on_the_results": {"notes": ["The holes are so heavy that they may hop rather than move in bands, which the calculation assumes.", "The bands are r²SCAN's, corrected by a fit to HSE06's own levels at 56 k-points. Near the edges the fit misses a point that is left out of it by about 4 meV, on average.", "The bands have a gap of 7.53 eV, against a gap of 6.30 eV in r²SCAN. The 4f electrons of Ho are held in the core. That leaves out their moments, which would scatter the carriers, and their levels, which may lie in the gap and trap them.", "Within 0.3 eV of their top, the valence bands have maxima at the zone-boundary point k = (0.5, 0.5, 0) (3 valleys), at a point near k = (0, 0, 0.21) (2 valleys, 0.06 eV lower) and at Γ (one valley, 0.07 eV lower). Here k is in the reciprocal axes of the conventional cell. Valleys with a barrier of under 15 meV between them count as one.", "These bands leave out spin–orbit coupling, which our DFT code can't give with the PAW files that we made to hold 4f in the core. It would change the coefficient wherever it splits or moves a band's edge. In VASP's r²SCAN, the bands have a gap of 6.31 eV with it, and a gap of 6.33 eV without.", "The highest power factor is sought among the dopings of 10¹⁷ to 10²¹ per cm³ that give the coefficient the carriers' own sign, and leave the Fermi level within 0.5 eV of the gap. At 300, 600 and 900 K it is still rising at one of those limits."]}, "run_times": {"this_property": ["Our DFT code, r²SCAN single point with band energies, 3 runs (20 atoms, 4×4×4 k-mesh): from 14 s (bands at 8 k-points) to 22 s (bands at 34 k-points) on 4 vCPUs (Intel Xeon), summing to 53 s.", "Our DFT code, r²SCAN single point with band energies (20 atoms, 4×4×4 k-mesh, bands at 91 k-points): 11 s on 16 vCPUs (Intel Xeon).", "Gaussian-process model of a hybrid's correction to the bands, 3 runs: 1 s each on 4 vCPUs (AMD EPYC), summing to 3 s.", "Our DFT code, HSE06 single point with band energies, 2 runs (20 atoms, 28 k-points, light settings): 81 s (bands at 20 k-points) and 2.6 min (bands at 28 k-points) on 16 vCPUs.", "BoltzTraP2, band interpolation and Boltzmann transport (20 atoms, 13 bands, 91 irreducible k-points): 4 s on 4 vCPUs (AMD EPYC).", "BoltzTraP2, band interpolation and search for valleys (20 atoms, 13 bands, 91 irreducible k-points): 2 s on 4 vCPUs (AMD EPYC).", "Together these used 70 vCPU-minutes."]}}